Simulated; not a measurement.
{"material": "amorphous P₅Se₇₀Te₂₅", "nominal_atomic_percent": {"P": 5.0, "Se": 70.0, "Te": 25.0}, "how_its_cells_were_made": "A learned potential (a NEP) cooled 6 melts of about 100 atoms (starting temperature 1200 K) at 0.7 K/ps, under 0.3 GPa, and another, PET-MAD, annealed them. VASP, in r²SCAN+rVV10 without spin, then relaxed each glass's atoms and volume at 0 K. The melts were cooled under a load, which was chosen to bring six trial glasses near their measured densities. So fast a quench leaves more disorder than a real glass has, and the composition may really crystallise or unmix.", "cell": "Number 4 of 6. One cell's values scatter about the glass's.", "atoms_in_the_cell": {"P": 6, "Se": 71, "Te": 25}, "structure": {"method": "A learned potential's quench, last relaxed in r²SCAN+rVV10 by our DFT code.", "cubic_cell_side_angstrom": 14.729, "positions_angstrom": {"P": [[8.09, 7.66, 10.36], [9.82, 1.53, 3.17], [8.87, 2.71, 10.9], [6.23, 10.1, 1.01], [7.63, 10.86, 9.96], [4.94, 2.76, 13.27]], "Se": [[1.62, 4.28, 13.66], [11.51, 4.84, 1.64], [1.45, 2.79, 3.61], [7.77, 12.74, 14.33], [3.11, 10.22, 4.21], [9.76, 3.11, 4.76], [3.26, 6.29, 10.4], [3.29, 3.29, 0.19], [13.11, 1.72, 0.03], [0.52, 3.97, 10.16], [1.88, 3.7, 8.28], [1.88, 0.02, 9.75], [9.08, 10.62, 4.75], [14.07, 6.85, 2.65], [12.4, 10.08, 3.79], [8.54, 2.6, 1.67], [4.27, 3.34, 11.31], [4.05, 1.26, 5.24], [13.93, 8.8, 8.45], [10.2, 2.28, 12.76], [4.18, 8.11, 3.76], [9.84, 11.03, 9.42], [11.62, 14.02, 8.71], [8.32, 14.64, 3.85], [13.53, 3.89, 0.95], [12.54, 5.47, 7.63], [0.72, 8.58, 1.85], [1.87, 7.3, 0.27], [1.09, 12.77, 1.0], [8.14, 8.98, 1.02], [6.92, 12.4, 8.38], [8.15, 8.59, 12.26], [6.12, 11.85, 2.47], [12.66, 12.2, 7.6], [0.6, 12.94, 11.8], [4.91, 3.89, 3.25], [4.44, 8.88, 0.81], [0.24, 6.51, 4.79], [3.89, 6.69, 5.62], [9.42, 7.12, 6.05], [5.17, 7.08, 11.54], [4.62, 12.33, 8.86], [12.73, 10.16, 11.6], [5.6, 2.17, 8.42], [6.03, 11.22, 13.81], [11.98, 9.33, 1.54], [12.53, 12.39, 3.45], [5.23, 0.63, 13.43], [6.76, 3.96, 13.86], [8.72, 0.76, 9.7], [12.07, 13.87, 10.97], [8.97, 8.27, 4.11], [3.84, 14.12, 3.87], [1.03, 9.47, 9.93], [1.05, 8.07, 12.91], [0.78, 1.87, 7.22], [10.48, 5.65, 14.43], [6.84, 5.79, 10.4], [10.1, 7.13, 9.43], [6.16, 5.73, 2.51], [11.76, 0.81, 2.82], [4.87, 4.14, 7.27], [10.78, 3.48, 9.89], [14.61, 6.53, 8.09], [10.81, 5.58, 11.05], [12.09, 13.03, 14.13], [4.25, 0.05, 1.6], [7.22, 8.96, 8.71], [8.61, 4.2, 7.66], [1.78, 11.81, 7.28], [3.49, 10.22, 11.45]], "Te": [[10.12, 10.81, 0.65], [8.13, 13.71, 11.91], [2.55, 5.23, 3.79], [2.93, 12.24, 12.7], [9.68, 13.7, 5.74], [13.31, 2.16, 12.25], [14.67, 13.41, 6.61], [13.89, 6.52, 12.23], [6.45, 0.95, 6.33], [8.74, 0.97, 14.36], [9.53, 1.72, 7.07], [14.27, 2.82, 5.22], [1.23, 9.71, 5.94], [1.4, 2.27, 11.98], [5.65, 6.16, 14.71], [6.96, 4.3, 5.76], [0.28, 12.98, 3.51], [2.77, 8.06, 8.63], [4.2, 14.3, 10.52], [11.65, 7.73, 13.39], [1.89, 0.46, 0.67], [11.85, 6.45, 5.36], [6.58, 11.01, 4.82], [13.91, 11.39, 13.51], [10.52, 11.91, 11.8]]}}, "density": {"method": "The volume that VASP's r²SCAN+rVV10 gave after the learned potential's quench.", "known_error": "It was about 4% under the measured density in 32 chalcogenide glasses and films.", "g_per_cm3": 4.67}, "thermal_conductivity": {"method": "Calculated by the harmonic theory of Allen and Feldman, in r²SCAN+rVV10 without spin, by our plane-wave PAW DFT code. That relaxed the cell's atoms again at its volume, to 0.003 eV/Å, and found its force constants by perturbation theory, at 300 eV and Γ. They were interpolated to 4×4×4 wavevectors. The long-ranged forces of the Born charges are left out in this cell, and the levels there are smeared by 0.05 eV. A mode's diffusivity sums its couplings to the others by the heat flux, and we gave that sum's delta function a Gaussian's standard deviation of 0.32 meV, which is four spacings of the lower half of the modes. The modes have Bose–Einstein statistics, and the structure is frozen at every temperature. Anharmonicity, the long free paths of sound waves, any electrons' heat and a film's interfaces are left out.", "known_error": "It usually reads low, and it failed its check on changes. For about 35 chalcogenide glasses and films at room temperature, it gave a median of about 0.75 of the measured value, and 0.6 to 1.15 for eight in ten. Most bulk selenides read about 0.7, as did Ge₂Sb₂Te₅, the best-measured film, while one laboratory's films and two Te-rich glasses mostly read high. It followed the changes among bulk Ge–Ga–Se glasses, but among like tellurides it did worse than assuming none. Other temperatures are unchecked, and many such glasses soften or crystallise below 600 K.", "at_300_k_w_per_m_k": 0.142, "along_x_y_and_z_at_300_k_w_per_m_k": [0.143, 0.135, 0.147], "by_temperature_w_per_m_k": {"100 K": 0.133, "150 K": 0.138, "200 K": 0.14, "250 K": 0.141, "300 K": 0.142, "400 K": 0.142, "500 K": 0.142, "600 K": 0.143}, "notes_on_the_results": {"cautions": ["Its response to a field was very uneven, or off by over 10% by the program's estimate, so it was run again without the field."]}}, "run_times": ["r²SCAN+rVV10 relaxation, perturbation theory with a field and Allen–Feldman sums in our DFT code (102 atoms): 2,926 s on 16 vCPUs (AMD EPYC).", "r²SCAN+rVV10 relaxation, perturbation theory and Allen–Feldman sums in our DFT code (102 atoms): 2,814 s on 16 vCPUs (AMD EPYC)."]}